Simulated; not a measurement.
{"material": "amorphous Zr₅₆Ni₃₆Mo₈", "family": "amorphous metals", "design": {"base": "Zr", "second": "Mo", "second_percent": 8, "third": "Ni", "third_percent": 36, "fourth": null, "fourth_percent": 0}, "nominal_atomic_percent": {"Mo": 8.0, "Ni": 36.0, "Zr": 56.0}, "method": "The learned potential PET-MAD-S 1.6 cooled 6 melts of about 100 atoms (starting temperature 1900 to 2200 K) at 15 to 17 K/ps, with its pressure corrected to DFT's, to 45% of their starting temperature, and then to 300 K in a few ps. r²SCAN then relaxed each glass's atoms and volume at 0 K. So fast a quench leaves more disorder than a real glass has, and the composition may really crystallise or unmix. VASP then calculated the cells in r²SCAN at one k-point, without spin. A cell counts as relaxed if no force is over 0.15 eV/Å. For the moduli, our DFT code relaxed the atoms of each cell further, to a tolerance of 0.01 eV/Å, in r²SCAN at one k-point, at VASP's volume and with spin treated as in VASP. In the cells that gave moduli, atoms moved by up to 0.52 Å, so some of the moduli are of a slightly different structure from the other values'. Our DFT code then relaxed the atoms again under each of six strains, at ±1%. A cell gives no moduli if an atom then moves by over 0.15 Å. The cells that stay elastic may be stiffer than the others. One k-point is coarse for a metal, so a finer mesh could move the moduli either way. The moduli are Voigt's averages, an upper bound. Neighbours are counted within the mean of their solid-angle shells, and their means are over the atoms. The mean bond length averages each kind of bond's median. In the list of neighbours alone, the pairs of Zr with any metal are instead counted up to the first minimum in each pair's radial distribution function, pooled over our metallic glasses: 4.04 Å for Mo–Zr, 3.74 Å for Ni–Zr and 4.18 Å for Zr–Zr. Those minima are broad, and cutoffs that were 0.1 Å shorter would lower the count around Zr by 2%. The longest of those pairs needn't touch. The solid-angle shells leave out a large atom's furthest neighbours, so the mean coordination number is under this list's average of 13.3, and the mean bond length is shorter than it would be over this list's pairs. Counts up to those minima weren't in the check against measurements. The formation energy is from the elements' crystals and molecules, whose runs had their own cutoff and k-meshes, with no correction.", "check_against_measurements": {"summary": "Against measurements on amorphous metals, this method's mean error, and its root-mean-square error in a change, were: density 3% high and 9% (31 cases); Young's modulus 9% low and 17% (58 cases, and 2 with no value). Over amorphous materials of all sorts, they were 1% high and 2% for 50 bond lengths, and 1% high and 13% for 53 coordination numbers. No formation energy or thermal conductivity was compared. Magnetisations were compared almost only for alloys rich in Fe, Co and Ni. The spins start parallel, so a dilute alloy can keep a moment here and really be no ferromagnet, as Co₄₅Y₅₅ did, with 0.12 T. Moduli for which DFT relaxed the atoms under strain, as here, weren't compared with measurements. In those that were, a learned potential proposed how the atoms shift, which relaxes them less fully, and so gives stiffer values. So this record's method is probably further below measured moduli, on average, than that comparison shows.", "properties": {"density": {"bar": "missed, with an error in a change of 9%, against a bar of 5.5% and 80% for predicting no change", "least_change_taken_as_resolved": "10%"}, "Young's modulus": {"bar": "unchecked", "least_change_taken_as_resolved": "22%"}}}, "density_g_per_cm3": {"mean": 7.442, "standard_error": 0.004, "cells": 6}, "youngs_modulus_gpa": {"mean": 68.147, "standard_error": 1.705, "cells": 5}, "mean_coordination": {"mean": 12.27, "standard_error": 0.026, "cells": 6}, "mean_bond_length_angstrom": {"mean": 2.948, "standard_error": 0.005, "cells": 6}, "formation_energy_ev_per_atom": {"mean": -0.183, "standard_error": 0.004, "cells": 6}, "reuss_lower_bound_on_youngs_modulus_gpa": 62.56, "neighbours": {"Mo": {"Mo": {"number": 1.0, "median_distance_angstrom": 2.542}, "Ni": {"number": 2.5, "median_distance_angstrom": 2.751}, "Zr": {"number": 9.042, "median_distance_angstrom": 3.034}}, "Ni": {"Mo": {"number": 0.556, "median_distance_angstrom": 2.751}, "Ni": {"number": 2.306, "median_distance_angstrom": 2.587}, "Zr": {"number": 7.5, "median_distance_angstrom": 2.748}}, "Zr": {"Mo": {"number": 1.292, "median_distance_angstrom": 3.034}, "Ni": {"number": 4.821, "median_distance_angstrom": 2.748}, "Zr": {"number": 9.238, "median_distance_angstrom": 3.318}}}, "notes_on_the_results": {"remarks": ["Cell 5 gave no elastic constants. An atom moved by over 0.15 Å under a strain of 1%, which doesn't count as elastic."]}, "run_times": ["tight r²SCAN relaxation in our DFT code, 6 runs (100 atoms): 35 to 141 s each on 16 vCPUs (AMD EPYC, Intel Xeon).", "r²SCAN relaxations in our DFT code at a strain of each sign, 32 runs (100 atoms): 89 to 298 s each on 16 vCPUs (AMD EPYC, Intel Xeon)."]}